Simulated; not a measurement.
{"formula": "IrGa3", "space_group": "P4_2/mnm", "property": "quasiparticle band gap", "method": {"name": "G₀W₀ from HSE06 with the DFT code's correction for the incomplete basis, without phonons or spin–orbit coupling", "program": "The DFT code, with the basis correction from", "known_error": "In our tests on 16 compounds of Ru, Pd, Os or Pt, G₀W₀ from HSE06 with the basis correction and the self-energy's diagonal alone missed 11 measured band gaps by 0.3 eV on average (by 53% in the median) and by 0.7 at worst, and was too wide in 10 and too narrow in 1. It lay from 0.14 eV above to 1.04 eV above the 5 measured optical gaps, which excitons can lower, and differed from them by 27% in the median. Spin–orbit coupling was included in 3 of those tests. No compound of Ir was in those tests. So narrow a gap in HSE06 may give a larger error."}, "notes": ["Spin–orbit coupling on Ir can narrow the gap by tenths of an eV or more where its p or d states form a band edge, above all a degenerate one.", "Coordinates of k are in the reciprocal axes of the conventional cell."], "caution": "Some of these results are doubtful; see the notes after them.", "values": {"band_gap_eV": 0.23, "gap_type": "indirect, but nearly direct", "valence_top_at": "near k = (0.41, 0.41, 0.5)", "conduction_bottom_at": "Γ", "least_direct_gap_eV": 0.31, "least_direct_gap_at": "Γ", "numerical_error_eV": 0.26, "quasiparticle_weight_at_valence_top": 0.77, "quasiparticle_weight_at_conduction_bottom": 0.76, "gap_between_the_same_states_in_HSE06_eV": 0.19, "gap_between_the_same_states_with_bare_exchange_eV": 2.3, "band_gap_with_spin_orbit_eV": null}, "structure": {"cell": {"a": 6.519, "c": 6.61}, "sites": [["Ir", "4f", 0.1603, 0.1603, 0], ["Ga", "4c", 0, 0.5, 0], ["Ga", "8j", 0.3623, 0.3623, 0.2414]], "relaxed_in": "r²SCAN", "starting_structure": "a calculated one from the Materials Project"}, "ground_state": {"method": "r²SCAN", "program": "dft", "energy_above_hull_meV_per_atom": 31, "band_gap_eV": 0.19, "band_gap_with_spin_orbit_eV": 0.0, "magnetic_order": "none"}, "notes_on_the_results": {"notes": ["In r²SCAN the valence-band top lies elsewhere, at Γ. G₀W₀ puts the band there 0.08 eV below its own top.", "On 54 k-points, with the screening and the empty bands cut off at 100 eV, G₀W₀'s gap is an unconverged 0.39 eV between the final edge states. Extrapolating the mesh, from 16 and 54 points, changes that by +0.02 eV. The DFT code's own correction for the incomplete basis, taken from two further runs on that finer mesh, one without it and one with it and with the program's own choice of bands and screening cutoff, changes it by −0.18 eV. An edge lies between the mesh's points, where the correction is interpolated. The numerical error is about ±0.26 eV, mostly from the basis. The basis's share of that error isn't measured for this crystal, but is taken as 40% of the correction, and at least 0.25 eV.", "A gap as narrow as HSE06's screens too strongly, and one step of GW from it is unreliable.", "The compact d levels of Ir converge very slowly with the basis in GW, so where they form a band edge, the gap rests on the DFT code's correction for that basis, and may be off by a few tenths of an eV. Its accuracy isn't established for Ir, where the error may be larger.", "The gap with spin–orbit coupling isn't given as a value. The coupling leaves r²SCAN with little or no gap. Adding its shifts all the same would leave 0.09 eV, which may be far out.", "The numerical error is as large as the gap or larger, so whether this method leaves a gap is unsure.", "As is usual, this G₀W₀ takes only the self-energy's diagonal, and linearises the quasiparticle equation. The weights Z are from the runs without the basis correction.", "The DFT code gives the quasiparticle levels and their correction for the basis, and our own scripts extrapolate them in k-points and interpolate them onto a denser mesh of k-points.", "The remaining notes are on the crystal's structure and ground state.", "Another structure of this formula, one built by analogy with a form of IrIn₃, in space group Pnma, lies 23 meV per atom below the crystal.", "Spin–orbit coupling takes the ground state's density of states at the Fermi level from 0.00 to 0.03 per eV per atom."]}, "run_times": {"this_property": ["G₀W₀@HSE06 quasiparticle energies with their ground state (16 atoms, 16 k-points, 750 bands, 100 eV screening cutoff): 37 s on 16 vCPUs (AMD EPYC).", "G₀W₀@HSE06 quasiparticle energies with their ground state (16 atoms, 54 k-points, 750 bands, 100 eV screening cutoff): 38 s on 60 vCPUs (AMD EPYC).", "r²SCAN single point with band energies, 2 runs (16 atoms, 5×5×5 k-mesh): 10 s (bands at 1 k-point) and 19 s (bands at 11 k-points) on 4 vCPUs (AMD EPYC).", "G₀W₀@HSE06 quasiparticle energies without the basis correction, with their ground state (16 atoms, 54 k-points, 750 bands, 100 eV screening cutoff): 4.5 min on 4 vCPUs (Intel Xeon).", "G₀W₀@HSE06 quasiparticle energies with the basis correction, with their ground state (16 atoms, 54 k-points, 504 bands, 100 eV screening cutoff): 5.2 min on 4 vCPUs (Intel Xeon).", "r²SCAN+SOC single point with band energies (16 atoms, 48 k-points, with a search for the band edges over many further k-points): 35 s on 16 vCPUs (AMD EPYC).", "Together these used 98 vCPU-minutes."]}}